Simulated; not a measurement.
{"formula": "MoRu7", "space_group": "P-6m2", "property": "phonon spectrum", "method": {"name": "harmonic phonons by finite displacements in r²SCAN", "program": "The DFT code for the forces and phonopy 4.13 for the interpolation, with our own scripts for the force constants and sums", "known_error": "In our tests on crystals that r²SCAN makes metals without moments, the entropy at 298 K was typically 2% from the measured one and at worst 13% too low (13 crystals), the highest optical frequency at Γ, without any longitudinal shift, typically 4% and at worst 14% (14), and the zone's boundary wasn't tested."}, "notes": ["The force constants are from frozen waves at 6 distinct wavevectors, on a superlattice that is at least 10 Å across.", "The electrons are smeared by 0.15 eV, which weakens any anomaly that comes from the Fermi surface.", "The sums over the modes are given whether or not the crystal survives to each temperature, and leave out anharmonicity, thermal expansion and the electrons' part.", "The k-points can move a metal's low modes far: in our tests a denser mesh raised one by half in one metal, and made a large imaginary one real in another.", "An instability that the Fermi surface causes between the calculated wavevectors could be missed, as could a weak one to a uniform strain.", "The Debye temperature is that of a Debye spectrum with the same mean frequency, and can lie far from the usual one, which rests on the sound waves.", "The dispersion's lines are in the reciprocal axes of the conventional cell, and run from Γ up to the wave that doubles the primitive cell. A point with * is interpolated, which is least sure for the lowest branches, and can make a real mode imaginary."], "structure": {"cell": {"a": 5.436, "c": 4.293}, "sites": [["Mo", "1a", 0, 0, 0], ["Ru", "1d", "1/3", "2/3", 0.5], ["Ru", "3j", 0.497, 0.503, 0], ["Ru", "3k", 0.8311, 0.1689, 0.5]], "relaxed_in": "r²SCAN", "starting_structure": "an ordered model of a disordered alloy, made by putting other elements into a structure from the Materials Project or the Crystallography Open Database and relaxing it with the learned potential PET-OMat"}, "values": {"has_imaginary_modes": false, "highest_frequency_cm-1": 264, "optical_frequencies_at_gamma_cm-1": [127, 131, 131, 159, 159, 162, 181, 181, 182, 182, 187, 187, 196, 196, 207, 207, 210, 220, 220, 228, 246], "frequencies_at_zone_boundary_cm-1": {"M": [117, 123, 125, 128, 161, 163, 175, 178, 182, 187, 191, 196, 203, 205, 206, 208, 210, 216, 223, 226, 229, 238, 240, 244], "A": [129, 129, 129, 129, 147, 147, 166, 168, 168, 174, 182, 184, 184, 185, 185, 185, 211, 220, 243, 243, 249, 249, 253, 264], "L": [148, 157, 159, 160, 161, 166, 169, 172, 173, 178, 180, 181, 220, 220, 221, 223, 239, 240, 243, 244, 249, 250, 251, 260]}, "dispersion_cm-1": {"(ζ, 0, 0)": {"ζ = 0": [0, 0, 0, 127, 131, 131, 159, 159, 162, 181, 181, 182, 182, 187, 187, 196, 196, 207, 207, 210, 220, 220, 228, 246], "ζ = 1/8*": [37, 38, 66, 130, 137, 140, 158, 159, 161, 181, 182, 183, 186, 189, 193, 196, 199, 208, 208, 214, 222, 224, 230, 243], "ζ = 1/4*": [72, 72, 124, 133, 154, 155, 160, 160, 161, 180, 180, 188, 194, 198, 199, 205, 206, 212, 212, 222, 228, 231, 235, 237], "ζ = 3/8*": [100, 102, 130, 144, 160, 162, 168, 173, 177, 178, 181, 191, 201, 204, 205, 209, 211, 215, 221, 227, 229, 235, 238, 241], "ζ = 1/2": [117, 123, 125, 128, 161, 163, 175, 178, 182, 187, 191, 196, 203, 205, 206, 208, 210, 216, 223, 226, 229, 238, 240, 244]}, "(ζ, ζ, 0)": {"ζ = 0": [0, 0, 0, 127, 131, 131, 159, 159, 162, 181, 181, 182, 182, 187, 187, 196, 196, 207, 207, 210, 220, 220, 228, 246], "ζ = 1/6*": [82, 85, 137, 143, 149, 154, 156, 163, 171, 178, 181, 190, 196, 200, 201, 207, 211, 212, 215, 224, 229, 233, 235, 237], "ζ = 1/4*": [114, 121, 147, 149, 150, 157, 165, 173, 179, 182, 192, 195, 204, 206, 207, 210, 214, 218, 225, 225, 231, 235, 238, 243], "ζ = 1/3*": [137, 138, 140, 147, 148, 156, 167, 170, 183, 193, 193, 200, 201, 209, 212, 212, 216, 218, 220, 228, 234, 237, 238, 245], "ζ = 1/2": [117, 123, 125, 128, 161, 163, 175, 178, 182, 187, 191, 196, 203, 205, 206, 208, 210, 216, 223, 226, 229, 238, 240, 244]}, "(0, 0, ζ)": {"ζ = 0": [0, 0, 0, 127, 131, 131, 159, 159, 162, 181, 181, 182, 182, 187, 187, 196, 196, 207, 207, 210, 220, 220, 228, 246], "ζ = 1/8*": [39, 39, 69, 133, 136, 136, 152, 152, 158, 181, 181, 183, 183, 196, 199, 203, 203, 211, 211, 215, 223, 223, 235, 242], "ζ = 1/4": [72, 72, 135, 142, 142, 147, 152, 152, 154, 175, 175, 185, 185, 194, 202, 207, 207, 215, 226, 226, 237, 237, 243, 251], "ζ = 3/8*": [101, 101, 142, 142, 156, 156, 159, 163, 168, 168, 178, 178, 185, 189, 197, 198, 198, 218, 239, 239, 246, 246, 251, 261], "ζ = 1/2": [129, 129, 129, 129, 147, 147, 166, 168, 168, 174, 182, 184, 184, 185, 185, 185, 211, 220, 243, 243, 249, 249, 253, 264]}}, "density_of_states": {"bin_width_cm-1": 20, "percent_of_modes": [0, 0, 0, 1, 1, 2, 5, 13, 14, 16, 17, 17, 12, 1]}, "mean_frequency_cm-1": 193, "mean_frequency_by_element_cm-1": {"Mo": 192, "Ru": 193}, "debye_temperature_of_the_mean_frequency_K": 371, "widest_gap_cm-1": 0, "zero_point_energy_meV_per_atom": 36.0, "vibrational_free_energy_meV_per_atom": {"50 K": 36, "100 K": 34, "200 K": 20, "298 K": -4, "600 K": -122, "1000 K": -337}, "vibrational_entropy_J_per_K_mol_atoms": {"50 K": 1.1, "100 K": 6.9, "200 K": 19.4, "298 K": 28.2, "600 K": 45.0, "1000 K": 57.6}, "isochoric_heat_capacity_J_per_K_mol_atoms": {"50 K": 3.7, "100 K": 13.7, "200 K": 21.2, "298 K": 23.1, "600 K": 24.5, "1000 K": 24.8}, "isochoric_specific_heat_at_298_K_J_per_g_K": 0.231, "mean_on_site_force_constant_N_per_m": {"Mo": 217, "Ru": 233}, "rms_displacement_along_one_axis_at_298_K_Å": {"Mo": 0.051, "Ru": 0.05}, "rms_displacement_along_one_axis_at_0_K_Å": {"Mo": 0.031, "Ru": 0.03}, "rms_displacement_by_axis_at_298_K_Å": {"Mo": {"c": 0.054, "perpendicular to c": 0.049}, "Ru": {"c": 0.051, "perpendicular to c": 0.049}}}, "ground_state": {"method": "r²SCAN", "program": "dft", "energy_above_hull_meV_per_atom": 0, "magnetic_order": "none"}, "notes_on_the_results": {"notes": ["The zone's boundary is listed only where a wave doubles the cell. The softest mode there has 95% of its kinetic energy on Ru, and moves the atoms mostly perpendicular to c. Ru moves furthest.", "The spectrum has no gap wider than 6 cm⁻¹."]}, "run_times": {"this_property": ["r²SCAN single point (8 atoms, 1,200 k-points): 17 s on 4 vCPUs (AMD EPYC).", "r²SCAN single point, 36 runs: from 30 s (8 atoms, 1,200 k-points) to 4.5 min (32 atoms, 300 k-points) on 16 vCPUs (AMD EPYC), summing to 70 min.", "phonopy, phonon spectrum and thermal properties from given force constants (8 atoms): 2 s on 4 vCPUs (AMD EPYC).", "phonopy, phonon density of states from given force constants (8 atoms): 1 s on 4 vCPUs (Intel Xeon).", "phonopy, phonon dispersion from given force constants (8 atoms): 1 s on 4 vCPUs (Intel Xeon).", "Together these used 19 vCPU-hours."]}}